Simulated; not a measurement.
{"formula": "ScVF7", "space_group": "Cmcm", "property": "magnetic ordering temperature, exchange couplings and magnons", "method": {"name": "r²SCAN+U (U = 1 eV on V) fit to collinear orders' energies, with a classical Monte Carlo", "program": "The DFT code and UppASD 6.0.2", "known_error": "On oxides and fluorides with a U it was mostly too low, and came within a quarter of the measured ordering temperature for 7 of 9 in our first test but only 1 of 11 in a second, where it gave 0.1 to 2 times the measured one, and it was far too high for a ferromagnetic iodide."}, "notes": ["The couplings are from the energies of collinear orders, with the relaxed crystal held. 16 runs were made, in cells of up to 36 atoms. The k-meshes have 18 to 36 points.", "The Curie–Weiss temperature is much rougher than an ordering temperature, and can have the wrong sign where couplings compete.", "A coupling's neighbours are the number of such pairs that an atom of its first site has, on average.", "With the same couplings, quantum spins S would have mean-field and Curie–Weiss temperatures (S + 1)/S times as large as these classical ones.", "With a U the couplings and magnons may still be too strong. Classical spins order too low, which can hide that in the temperature.", "The remaining notes are on the crystal's structure and ground state.", "In our tests on five chlorides and bromides, the gap in r²SCAN with a U was up to 1.5 eV too narrow. We have tested no fluoride, whose gap may be several eV too narrow.", "r²SCAN+U can choose the wrong magnetic order, or give one to a crystal that really has none.", "A U can give moments to a compound with one d electron that really has none, as it does the metal SrVO₃, and VO₂, whose ions really pair."], "caution": "Some of these results are doubtful; see the notes after them.", "values": {"neel_temperature_K": 1.9, "mean_field_temperature_K": 4.6, "curie_weiss_temperature_K": -4.6, "model_keeps_the_order": true, "magnon_bandwidth_meV": 2.4, "fastest_magnon_speed_km_per_s": 1.5, "mean_spins_with_what_they_induce_μB": {"V": 1.0}, "chief_couplings": [{"pair": "V–V", "distance_Å": 4.9, "neighbours": 2, "spins": "half opposed", "J_meV": 0.0}, {"pair": "V–V", "distance_Å": 5.24, "neighbours": 4, "spins": "half opposed", "J_meV": 0.01}, {"pair": "V–V", "distance_Å": 5.3, "neighbours": 2, "spins": "opposed", "J_meV": -0.37}, {"pair": "V–V", "distance_Å": 5.65, "neighbours": 2, "spins": "opposed", "J_meV": -0.23}, {"pair": "V–V", "distance_Å": 7.48, "neighbours": 4, "spins": "half opposed", "J_meV": 0.0}, {"pair": "V–V", "distance_Å": 7.75, "neighbours": 4, "spins": "parallel", "J_meV": 0.0}, {"pair": "V–V", "distance_Å": 8.15, "neighbours": 4, "spins": "half opposed", "J_meV": 0.0}]}, "structure": {"cell": {"a": 5.653, "b": 15.289, "c": 5.296}, "sites": [["Sc", "4c", 0, 0.1009, 0.25], ["V", "4c", 0, 0.3652, 0.25], ["F", "4a", 0, 0, 0], ["F", "4c", 0, 0.2466, 0.25], ["F", "4c", 0, 0.4788, 0.25], ["F", "16h", 0.2359, 0.3624, 0.5007]], "relaxed_in": "r²SCAN+U (U = 1 eV on V)", "starting_structure": "a guess, made by putting other elements into another crystal's structure, and relaxing or resizing it with learned potentials"}, "ground_state": {"method": "r²SCAN+U", "program": "dft", "energy_above_hull_meV_per_atom": 0, "magnetic_order": "antiferromagnetic"}, "notes_on_the_results": {"notes": ["They are fitted to E = −Σ J e·e over pairs of unit vectors, so a positive J favours parallel spins. There are 7 couplings, out to 8.2 Å, which take in those of longer bonds. The fit misses the energies by 0.00 meV per spin, where those energies span 1.2 meV per spin.", "All of one atom's couplings add up to: V +1.18 meV. In such a sum each counts as positive where it favours this order. In the model, parallel spins lie 1.2 meV per spin above this order, with the structure held.", "In the model this order is stable against every small turn, so no spiral, canting or other order lies lower.", "In one direction its order has next to no stiffness, since its layers or chains are hardly coupled or since couplings cancel, and a lone layer or chain of such spins never quite orders. So the Monte Carlo's figure is only an estimate: the temperature at which the order spreads across the finite sample that was simulated, or across one of its layers. Whether and where the real crystal orders would depend on its anisotropy and on quantum fluctuations, which are left out.", "The magnons are from linear spin-wave theory without anisotropy. The long waves' speed in the slowest direction couldn't be settled.", "The remaining notes are on the crystal's structure and ground state.", "The crystal's relaxation began in space group P2_1/m with 18 atoms in the primitive cell, and ended within 0.03 Å of the higher symmetry of space group Cmcm."]}, "run_times": {"this_property": ["r²SCAN+U single point, 14 runs (36 atoms, spin-polarised): from 12 s to 20 s (both of those: 18 k-points) on 16 vCPUs, summing to 3.5 min.", "r²SCAN+U single point, 2 runs (18 atoms, 36 k-points, spin-polarised): 16 to 20 s each on 4 vCPUs (AMD EPYC).", "UppASD, classical Heisenberg Monte Carlo temperature scan with the model's ground state and spin waves (4 spins and 44 couplings per cell, supercells of some thousands of spins): 46 s on 16 vCPUs (AMD EPYC).", "Together these used 71 vCPU-minutes."]}}